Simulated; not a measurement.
{"material": "amorphous SiO₂/largely crystalline HfO₂ with an oxide layer of 50% Al and 50% B", "family": "dipole layers between amorphous silica and largely crystalline hafnia", "design": {"dopant": "Al", "codopant": "B", "share": 50}, "added_cations_1e14_per_cm2": {"Al": 3.63, "B": 3.63}, "method": "Learned potentials made this structure. NEP89 quenched the two films, and PET-MAD relaxed them, and then, with every mass set to 25 u, melted the middle of the stack at 5000 K, held it at 3200 K for 4.5 ps, cooled it to 1400 K in 9 ps and then to 100 K, and relaxed it. r²SCAN at 500 eV (PAW, Γ point, dipole correction) then relaxed it for up to 12 steps, towards 0.12 eV/Å. Atoms tagged 0 stayed where the potentials put them, and those tagged 2 moved as one body. The undoped stacks' and crystalline oxides' values were calculated beforehand in the DFT code, with the same PAW files. A threshold shift is the vacuum step of a blank, which is the same stack with a layer of HfO₂, less this stack's.", "check_against_measurements": "This method missed its check: for six elements, differences between mean shifts were 0.32 V off, where 0.25 was allowed and predicting no change gives 0.44. That supports a large change's direction, and not its size. The other quantities are unchecked. Measured with Al alone, in other stacks: +40 mV for each 10¹⁴/cm² (Suarez-Segovia et al., IEEE Electron Device Letters), and +0.12 V for 0.56 nm of its oxide (Zheng et al., IEEE Transactions on Electron Devices, 2022). No measured shift was compared for B.", "limits": "There is no silicon channel, gate metal or fixed charge, and the layer was put at the interface by hand. The potentials have no explicit long-range electrostatics. PET-MAD's energies favour large dipoles more than r²SCAN's do, so it probably exaggerates differences between layers. The slab's free faces can set its gap. The melt's height is fixed by an assumed volume for each oxide, which the added thickness mostly repeats.", "note": "This is one small glass. Its step scatters from glass to glass by 0.6 to 1.2 V, depending on the layer, so only the mean of many is a prediction. A state's shares are as the DFT code divides it among the atoms, and another division would give other shares.", "zero_of_the_shifts": "The blank only adds HfO₂ to HfO₂, which should shift nothing, yet its vacuum step lies 0.26 ± 0.05 V from that of the stack with no layer, for an unknown cause. So the zero of these shifts is unsure by about that much, and those from the blank were mostly more negative than the measured ones.", "threshold_shift_of_all_cells_V": {"mean": 0.003, "standard_error": 0.094, "cells": 128, "mean_from_the_stack_with_no_layer": 0.268}, "r2SCAN": {"vacuum_step_hafnia_less_silica_eV": -0.838, "slab_gap_eV": 3.926, "highest_filled_state_shares": {"O": 0.96, "Si": 0.0, "Hf": 0.04, "B": 0.0, "Al": 0.0}, "lowest_empty_state_shares": {"O": 0.44, "Si": 0.0, "Hf": 0.51, "B": 0.01, "Al": 0.04}, "threshold_shift_V": -0.751, "largest_force_left_eV_per_angstrom": 0.062, "dopants": {"Al": {"effective_coordination_number": 3.95, "oxygen_bond_angstrom": 1.782, "share_of_its_oxygens_on_Si": 0.29, "share_of_its_oxygens_on_Hf": 0.71}, "B": {"effective_coordination_number": 3.11, "oxygen_bond_angstrom": 1.388, "share_of_its_oxygens_on_Si": 0.38, "share_of_its_oxygens_on_Hf": 0.69}}, "Si_O_Si_bridges": 43, "oxygens_on_one_Si": 10, "O_O_bonds": 0}, "structure_from_the_learned_potentials": {"cell_angstrom": [10.5, 10.5, 29.0], "elements": "O Si O O Si O O O O O O O Si Si O O Si Si O O Si O O O O O O Si Si O Si Si O Si Si Si O Si O O O Si Si O O O O O Si Si O O Si Si O O O O O O Si O O O O Si O O O O Si O O O O Hf O O Hf O O O O O O O Hf O O O O O O Hf O O O O Hf O O O Hf Hf O O Hf Hf O O O O O O O O Hf O Hf O Hf Hf O Hf O Hf O Hf O Hf Hf O Hf O O Hf O Hf Hf O O Hf O Hf O O O B Al O O O Al B O O B O B O Al Al O O", "tags": "11101010001001110000010010011111101100010101111100010010000101001011001012222211221111222121212211221211112221111112122212222121211121212221121111111111111111111111", "positions_angstrom": [[2.651, 5.55, 10.326], [1.913, 6.628, 11.24], [10.443, 1.837, 11.129], [10.174, 3.996, 5.478], [6.781, 1.81, 13.164], [6.128, 1.006, 5.956], [5.491, 1.455, 10.339], [4.032, 7.667, 8.579], [0.287, 7.834, 7.794], [8.171, 8.088, 8.143], [3.523, 0.836, 12.223], [9.475, 1.37, 5.869], [5.433, 10.312, 6.85], [3.252, 4.154, 9.771], [9.639, 8.567, 10.135], [8.972, 10.329, 11.949], [9.619, 8.668, 8.544], [2.504, 10.096, 7.112], [2.319, 4.42, 5.856], [2.261, 8.677, 6.31], [0.765, 8.012, 6.249], [6.742, 7.024, 10.146], [1.303, 0.606, 6.739], [10.314, 9.224, 5.638], [8.413, 6.873, 11.999], [5.412, 8.695, 6.532], [7.575, 3.194, 5.78], [3.272, 0.702, 13.841], [4.822, 0.407, 11.353], [4.645, 3.95, 10.57], [6.783, 6.886, 11.776], [8.92, 1.288, 11.238], [10.24, 4.108, 10.044], [4.936, 7.294, 7.275], [5.02, 4.238, 12.134], [0.791, 3.219, 10.901], [6.409, 2.52, 8.082], [6.594, 1.3, 9.143], [6.242, 6.45, 7.722], [2.156, 2.971, 10.036], [8.523, 5.543, 8.702], [9.731, 7.594, 11.422], [10.264, 0.127, 6.523], [8.06, 1.189, 9.842], [1.263, 3.977, 12.24], [1.977, 8.435, 15.283], [6.034, 5.5, 12.185], [6.125, 8.102, 12.585], [9.132, 2.937, 6.186], [0.816, 5.0, 6.11], [6.099, 10.469, 8.333], [2.457, 8.067, 10.746], [6.217, 2.586, 6.457], [9.75, 4.507, 8.576], [0.329, 6.51, 11.01], [9.269, 3.171, 7.79], [0.504, 5.069, 7.708], [4.152, 6.164, 6.398], [0.719, 6.55, 5.546], [4.498, 9.562, 10.527], [3.755, 4.588, 6.629], [3.621, 4.393, 12.923], [2.544, 9.824, 8.704], [3.454, 4.271, 8.193], [7.044, 9.315, 15.128], [7.463, 6.754, 8.715], [5.718, 2.973, 12.869], [8.048, 2.207, 12.238], [3.888, 0.28, 6.709], [4.923, 3.544, 6.13], [3.398, 8.762, 9.62], [9.679, 10.195, 7.986], [9.009, 0.585, 19.859], [2.704, 2.408, 21.502], [10.478, 2.4, 21.697], [4.108, 7.649, 21.992], [2.736, 0.651, 23.453], [7.988, 0.651, 23.454], [0.705, 4.527, 17.822], [1.866, 4.592, 14.427], [10.472, 5.896, 21.701], [7.982, 4.15, 23.468], [1.066, 8.685, 18.781], [6.456, 7.788, 19.559], [9.698, 10.047, 14.213], [6.432, 0.788, 19.509], [9.355, 4.146, 21.992], [2.732, 4.148, 23.463], [0.298, 0.645, 23.512], [5.204, 6.581, 18.001], [2.696, 5.894, 21.505], [7.968, 9.132, 17.551], [7.946, 5.894, 21.507], [8.271, 5.794, 19.366], [7.955, 2.41, 21.507], [10.479, 9.394, 21.693], [10.255, 9.754, 16.596], [4.876, 7.721, 15.466], [1.446, 2.399, 23.085], [7.985, 7.647, 23.458], [7.531, 6.378, 15.016], [5.544, 7.654, 23.522], [5.037, 4.557, 17.995], [2.962, 2.523, 19.422], [8.105, 1.59, 17.461], [9.107, 4.038, 19.808], [4.108, 4.15, 21.992], [6.697, 2.402, 23.089], [5.225, 9.399, 21.7], [3.637, 2.96, 17.575], [2.118, 5.551, 16.8], [1.219, 3.295, 19.197], [9.01, 7.833, 19.755], [4.125, 4.104, 19.813], [4.077, 7.755, 19.762], [0.294, 7.648, 23.517], [6.678, 7.628, 16.238], [5.548, 0.65, 23.515], [9.36, 7.645, 21.989], [5.541, 4.15, 23.521], [9.926, 8.124, 17.9], [4.114, 0.652, 21.988], [2.733, 7.647, 23.46], [6.692, 5.899, 23.092], [5.229, 2.403, 21.699], [7.836, 2.226, 19.295], [5.222, 5.902, 21.706], [2.859, 9.29, 19.191], [2.703, 9.398, 21.504], [1.53, 6.474, 15.119], [3.196, 3.532, 15.654], [9.765, 1.88, 15.377], [1.445, 9.395, 23.084], [3.568, 9.464, 17.381], [7.955, 9.398, 21.505], [7.513, 9.649, 19.513], [0.291, 4.146, 23.518], [9.365, 0.646, 21.987], [6.695, 9.399, 23.086], [3.459, 0.62, 19.77], [1.787, 0.361, 14.271], [1.441, 5.894, 23.089], [6.833, 4.174, 18.717], [8.432, 0.405, 15.924], [3.761, 1.994, 14.639], [7.147, 1.398, 14.64], [10.217, 6.084, 18.492], [9.661, 9.676, 12.924], [8.808, 5.728, 15.975], [9.63, 4.164, 16.331], [6.022, 0.318, 12.574], [8.028, 6.441, 17.439], [3.66, 8.908, 15.758], [10.323, 2.922, 15.928], [4.813, 4.565, 16.026], [4.24, 9.926, 14.351], [5.25, 7.378, 19.125], [2.08, 6.275, 12.855], [2.225, 4.698, 13.02], [10.242, 6.807, 15.834], [0.721, 9.821, 15.138], [5.899, 9.326, 13.782], [10.339, 8.511, 12.627], [1.126, 2.992, 16.395]]}, "structure_after_r2SCAN": {"cell_angstrom": [10.5, 10.5, 29.0], "elements": "O Si O O Si O O O O O O O Si Si O O Si Si O O Si O O O O O O Si Si O Si Si O Si Si Si O Si O O O Si Si O O O O O Si Si O O Si Si O O O O O O Si O O O O Si O O O O Si O O O O Hf O O Hf O O O O O O O Hf O O O O O O Hf O O O O Hf O O O Hf Hf O O Hf Hf O O O O O O O O Hf O Hf O Hf Hf O Hf O Hf O Hf O Hf Hf O Hf O O Hf O Hf Hf O O Hf O Hf O O O B Al O O O Al B O O B O B O Al Al O O", "tags": "11101010001001110000010010011111101100010101111100010010000101001011001012222211221111222121212211221211112221111112122212222121211121212221121111111111111111111111", "positions_angstrom": [[2.634, 5.546, 10.284], [1.908, 6.629, 11.191], [10.442, 1.819, 11.114], [10.174, 3.996, 5.478], [6.774, 1.792, 13.134], [6.128, 1.006, 5.956], [5.498, 1.465, 10.328], [4.032, 7.667, 8.579], [0.287, 7.834, 7.794], [8.171, 8.088, 8.143], [3.542, 0.92, 12.164], [9.475, 1.37, 5.869], [5.433, 10.312, 6.85], [3.228, 4.14, 9.76], [9.655, 8.54, 10.129], [8.971, 10.296, 11.882], [9.619, 8.668, 8.544], [2.504, 10.096, 7.112], [2.319, 4.42, 5.856], [2.261, 8.677, 6.31], [0.765, 8.012, 6.249], [6.733, 7.013, 10.135], [1.303, 0.606, 6.739], [10.314, 9.224, 5.638], [8.403, 6.832, 11.972], [5.412, 8.695, 6.532], [7.575, 3.194, 5.78], [3.291, 0.791, 13.776], [4.848, 0.413, 11.348], [4.591, 3.935, 10.603], [6.772, 6.871, 11.761], [8.918, 1.27, 11.21], [10.225, 4.1, 10.044], [4.936, 7.294, 7.275], [5.004, 4.232, 12.15], [0.783, 3.198, 10.876], [6.409, 2.52, 8.082], [6.594, 1.3, 9.143], [6.242, 6.45, 7.722], [2.132, 2.954, 9.99], [8.523, 5.543, 8.702], [9.717, 7.563, 11.412], [10.264, 0.127, 6.523], [8.068, 1.184, 9.812], [1.293, 3.966, 12.196], [2.034, 8.517, 15.189], [6.011, 5.494, 12.174], [6.112, 8.101, 12.529], [9.132, 2.937, 6.186], [0.816, 5.0, 6.11], [6.099, 10.469, 8.333], [2.446, 8.07, 10.718], [6.217, 2.586, 6.457], [9.75, 4.507, 8.576], [0.323, 6.487, 11.003], [9.269, 3.171, 7.79], [0.504, 5.069, 7.708], [4.152, 6.164, 6.398], [0.719, 6.55, 5.546], [4.496, 9.567, 10.531], [3.755, 4.588, 6.629], [3.623, 4.389, 13.003], [2.544, 9.824, 8.704], [3.454, 4.271, 8.193], [7.138, 9.377, 15.02], [7.463, 6.754, 8.715], [5.726, 2.97, 12.845], [8.044, 2.182, 12.207], [3.888, 0.28, 6.709], [4.923, 3.544, 6.13], [3.405, 8.772, 9.614], [9.679, 10.195, 7.986], [9.068, 0.686, 19.724], [2.755, 2.502, 21.371], [10.53, 2.494, 21.565], [4.159, 7.744, 21.861], [2.788, 0.745, 23.322], [8.039, 0.746, 23.322], [0.794, 4.629, 17.71], [1.788, 4.639, 14.375], [10.523, 5.991, 21.57], [8.033, 4.245, 23.336], [1.126, 8.763, 18.676], [6.466, 7.956, 19.387], [9.754, 10.127, 14.13], [6.486, 0.901, 19.4], [9.406, 4.241, 21.861], [2.783, 4.243, 23.331], [0.349, 0.739, 23.38], [5.256, 6.72, 17.819], [2.747, 5.988, 21.374], [8.027, 9.225, 17.425], [7.997, 5.988, 21.375], [8.356, 5.868, 19.249], [8.006, 2.504, 21.375], [10.53, 9.489, 21.562], [10.332, 9.828, 16.514], [5.019, 7.923, 15.217], [1.497, 2.493, 22.953], [8.036, 7.742, 23.326], [7.57, 6.457, 14.947], [5.595, 7.748, 23.391], [5.093, 4.675, 17.856], [3.042, 2.628, 19.287], [8.152, 1.674, 17.358], [9.178, 4.117, 19.679], [4.159, 4.245, 21.86], [6.748, 2.497, 22.958], [5.276, 9.493, 21.569], [3.706, 3.081, 17.44], [2.199, 5.668, 16.68], [1.311, 3.424, 19.097], [9.058, 7.927, 19.636], [4.21, 4.202, 19.68], [4.105, 7.811, 19.628], [0.345, 7.742, 23.386], [6.776, 7.729, 16.178], [5.599, 0.745, 23.383], [9.411, 7.74, 21.858], [5.592, 4.245, 23.389], [9.983, 8.204, 17.799], [4.165, 0.747, 21.857], [2.784, 7.742, 23.328], [6.743, 5.994, 22.961], [5.28, 2.498, 21.568], [7.894, 2.332, 19.17], [5.273, 5.996, 21.574], [2.906, 9.371, 19.095], [2.754, 9.492, 21.372], [1.558, 6.564, 15.008], [3.252, 3.648, 15.523], [9.826, 1.954, 15.301], [1.496, 9.489, 22.953], [3.676, 9.471, 17.299], [8.006, 9.492, 21.373], [7.564, 9.768, 19.39], [0.342, 4.24, 23.387], [9.416, 0.741, 21.855], [6.746, 9.494, 22.955], [3.501, 0.715, 19.624], [1.795, 0.466, 14.172], [1.492, 5.989, 22.957], [6.9, 4.306, 18.563], [8.478, 0.478, 15.831], [3.801, 2.051, 14.603], [7.16, 1.477, 14.626], [10.293, 6.169, 18.387], [9.665, 9.678, 12.873], [8.86, 5.79, 15.879], [9.696, 4.244, 16.242], [6.029, 0.313, 12.563], [8.127, 6.55, 17.34], [3.706, 8.977, 15.666], [10.388, 2.996, 15.847], [4.86, 4.701, 15.891], [4.231, 10.018, 14.284], [5.277, 7.507, 18.961], [2.116, 6.289, 12.798], [2.206, 4.709, 12.997], [10.282, 6.881, 15.715], [0.773, 9.914, 15.056], [5.832, 9.207, 13.825], [10.307, 8.478, 12.627], [1.192, 3.068, 16.32]]}, "run_times": ["melt and quench of 2 cells with the learned potential PET-MAD, 64 runs (164 atoms): 2,103 to 6,297 s each on 4 vCPUs (AMD EPYC, Intel Xeon).", "r²SCAN relaxation, 128 runs (164 atoms): 118 to 925 s each on 16 vCPUs (AMD EPYC, Intel Xeon).", "HSE06 single point, 4 runs (164 atoms): 369 to 558 s each on 16 vCPUs (AMD EPYC)."]}